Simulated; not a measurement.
{"formula": "C3H5CuIN3S", "space_group": "P2_1/c", "property": "electric field gradients and quadrupole couplings", "method": {"name": "r²SCAN+rVV10", "program": "dft", "known_error": "In our tests on 74 crystals, 83 quadrupole couplings of various elements lay typically 10% from the measured ones, and within 25% four times in five, though small ones can be far off."}, "notes": ["The gradients are for atoms at rest. Vzz is the tensor's principal value of largest size. A coupling is the size of eQVzz/h, for the isotope's tabulated quadrupole moment Q (Stone, IAEA, INDC(NDS)-0833, 2021). A site's number counts its element's sites in the structure's order.", "Spin–orbit coupling is left out, which can move the gradients at and beside I. In our tests it moved some heavy elements' by next to nothing, and Bi's in Bi₂Se₃ by over half.", "Our tests had no ²H, and no ¹⁴N in a molecule. Where water or a CH₃, NH₃ or NH₄ group turns, a measured coupling is an average, and can be far smaller.", "The remaining notes are on the crystal's structure and ground state.", "r²SCAN binds monovalent Cu in halides too weakly against divalent Cu and the metal, by 0.3 to 0.5 eV for each Cu atom in our tests against measurement. So it makes the real CuCl, CuBr and CuI unstable, and halides with less Cu too stable.", "r²SCAN+rVV10 puts Cu's and Ag's filled d levels too high, so such a compound's gap is typically 0.6 to 1.1 eV too narrow, and can close."], "caution": "Some of these results are doubtful; see the notes after them.", "structure": {"cell": {"a": 5.662, "b": 13.086, "c": 10.913, "beta": 114.9}, "sites": [["Cu", "4e", 0.2288, 0.0009, 0.4871], ["C", "4e", 0.2505, 0.7212, 0.2349], ["C", "4e", 0.3739, 0.1155, 0.254], ["C", "4e", 0.4099, 0.133, 0.0628], ["N", "4e", 0.1868, 0.0647, 0.1528], ["N", "4e", 0.2075, 0.0744, 0.0335], ["N", "4e", 0.4826, 0.6603, 0.3047], ["H", "4e", 0.0497, 0.0168, 0.1581], ["H", "4e", 0.1689, 0.7403, 0.3061], ["H", "4e", 0.1101, 0.6774, 0.1506], ["H", "4e", 0.3005, 0.7083, 0.6978], ["H", "4e", 0.4832, 0.1583, 0.9914], ["S", "4e", 0.4367, 0.1242, 0.4203], ["I", "4e", 0.179, 0.0893, 0.6921]], "relaxed_in": "r²SCAN+rVV10", "starting_structure": "a measured one from the Crystallography Open Database"}, "values": {"sites": {"Cu": {"Vzz_1e21_V_per_m2": -2.4, "asymmetry": 0.85, "Vzz_axis": "at 20° to its shortest bond (to S)", "isotope": "63Cu", "quadrupole_coupling_size_MHz": 12.8, "highest_NQR_line_MHz": 7.1}, "C1": {"Vzz_1e21_V_per_m2": 4.09, "asymmetry": 0.06}, "C2": {"Vzz_1e21_V_per_m2": -1.24, "asymmetry": 0.36}, "C3": {"Vzz_1e21_V_per_m2": -2.55, "asymmetry": 0.09}, "N1": {"Vzz_1e21_V_per_m2": -6.68, "asymmetry": 0.84, "isotope": "14N", "quadrupole_coupling_size_MHz": 3.3, "highest_NQR_line_MHz": 3.17}, "N2": {"Vzz_1e21_V_per_m2": -8.8, "asymmetry": 0.82, "isotope": "14N", "quadrupole_coupling_size_MHz": 4.35, "highest_NQR_line_MHz": 4.16}, "N3": {"Vzz_1e21_V_per_m2": -5.33, "asymmetry": 0.13, "isotope": "14N", "quadrupole_coupling_size_MHz": 2.63, "highest_NQR_line_MHz": 2.06}, "H1": {"Vzz_1e21_V_per_m2": 3.23, "asymmetry": 0.13, "isotope": "2H", "quadrupole_coupling_size_MHz": 0.223, "highest_NQR_line_MHz": 0.175}, "H2": {"Vzz_1e21_V_per_m2": 2.74, "asymmetry": 0.09, "isotope": "2H", "quadrupole_coupling_size_MHz": 0.189, "highest_NQR_line_MHz": 0.146}, "H3": {"Vzz_1e21_V_per_m2": 2.66, "asymmetry": 0.08, "isotope": "2H", "quadrupole_coupling_size_MHz": 0.184, "highest_NQR_line_MHz": 0.142}, "H4": {"Vzz_1e21_V_per_m2": 2.73, "asymmetry": 0.08, "isotope": "2H", "quadrupole_coupling_size_MHz": 0.189, "highest_NQR_line_MHz": 0.145}, "H5": {"Vzz_1e21_V_per_m2": 2.86, "asymmetry": 0.1, "isotope": "2H", "quadrupole_coupling_size_MHz": 0.198, "highest_NQR_line_MHz": 0.153}, "S": {"Vzz_1e21_V_per_m2": 21.5, "asymmetry": 0.34, "isotope": "33S", "quadrupole_coupling_size_MHz": 36.1, "highest_NQR_line_MHz": 18.4}, "I": {"Vzz_1e21_V_per_m2": 27.5, "asymmetry": 0.68, "isotope": "127I", "quadrupole_coupling_size_MHz": 458, "highest_NQR_line_MHz": 128}}}, "ground_state": {"method": "r²SCAN+rVV10", "program": "dft", "energy_above_hull_meV_per_atom": 214, "magnetic_order": "none"}, "notes_on_the_results": {"notes": ["By Löwdin's projections, Cu's d orbitals hold 9.86 electrons, and dxy + dx²−y² − (dxz + dyz)/2 − dz² is 0.00, with z along the axis of Vzz. These counts move charge from anions to cations, so they compare only between sites with like neighbours, and to about 0.03 electron. A positive imbalance makes Vzz more positive, but uneven p orbitals, which aren't counted, often outweigh it.", "Where the asymmetry is near 1, Vzz's sign and axis say little."]}, "run_times": {"this_property": ["r²SCAN+rVV10 single point with electric field gradients (56 atoms, 60 k-points): 40 s on 16 vCPUs (AMD EPYC).", "r²SCAN+rVV10 single point (56 atoms, 60 k-points): 51 s on 16 vCPUs (AMD EPYC).", "Together these used 24 vCPU-minutes."]}}